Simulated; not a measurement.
{"fragment": "NO", "formula": "NO", "face": "NiAl(100)", "about": "Part of a network of reactions for the thermal atomic layer deposition of NiAl on itself. The slab was cut from the crystal at rev-vdW-DF2's lattice (a = 2.881 Å), and is 8.6 Å thick, with its lowest 57% of atoms held and Al outermost. In rev-vdW-DF2 its surface energy is 26% above that of the lowest face that was tried, (110), at chemical potentials midway between those of the film's equilibria with its two neighbouring solids. In rev-vdW-DF2's tests of this slab with Cl, CO and an adatom, a finer k-mesh than the energies' moved an energy of adsorption by up to 0.02 eV (1.4%), a wider cell (where the site was the same) by 0.007 eV (0.4%), and more held layers by 0.03 eV (1.9%), where the percentages are of those energies' mean size.", "method": "Plane-wave PAW DFT. rev-vdW-DF2 made the structures and vibrations, from starts that learned potentials proposed, and r²SCAN+rVV10, optB88-vdW and RPBE are single points on those structures. optB88-vdW is close kin to rev-vdW-DF2, so their agreement shows little, and RPBE has no dispersion, so it binds large fragments too weakly. A star marks what is adsorbed. Each fragment is alone in its cell on a clean face, where a film that grows is crowded and rough. Energies are electronic, with no zero-point energy unless they say so. The slab is Al48Ni36, with its lowest 48 atoms held, in a cell of 1.00 nm² by 22.5 Å, with a dipole correction. Its k-mesh is 2×2 shifted for structures and 3×3 shifted for energies, which are extrapolated from a Gaussian smearing of 0.2 eV. Each energy had a search for lower electronic states. rev-vdW-DF2's also tested for a magnet, and the other methods have spin only where it found one. Free molecules and solids were relaxed in rev-vdW-DF2 too, in cells and meshes of their own, and each method has one cutoff for them and the slab. Atoms count as bonded within 1.22 times the sum of their covalent radii plus 0.1 Å, and hollows of different stacking aren't told apart. Wavenumbers are with the slab held still, so by the reduced mass the stretch of a bond to one of its atoms is too low, by up to about half where that atom is much the lighter.", "search": "The learned potential PET-MAD relaxed 40 starts, which were made by docking it at random sites. It then tried 16 changes to the lowest. Another learned potential relaxed 48 more starts. DFT relaxed 2 of the proposed structures.", "known_errors": ["Against 9 binding energies of H, O and small molecules on Ru, Rh and Ir, derived from measurements, the mean absolute error was 0.33 eV (29% of the mean size) in rev-vdW-DF2, 0.49 (43%) in r²SCAN+rVV10, 0.33 (29%) in optB88-vdW and 0.29 (25%) in RPBE. In rev-vdW-DF2, all of them were too strong. RPBE's error is mostly that of NH₃ and two alkanes, which it binds too weakly or not at all. In rev-vdW-DF2, 7 differences between them of over 0.2 eV (0.61 on average) were 25% off, and 100% had the right sign. So rev-vdW-DF2 missed our pass mark (0.2 eV and 25%, with differences under 50% off and 85% right in sign). Trends between faces are barely tested. No measured case had a halogen, a precursor or a large ligand, or was on Mo or a compound.", "A random 75 early fragments were searched again, about three times as hard and from another seed. In rev-vdW-DF2 that found a state over 0.1 eV lower (3% of a mean formation energy) in 6 of them, by at most 0.8 eV. The larger ones among them had had about 50 to 65 starts on PET-MAD, where later ones have 112."], "first_starts_that_became_something_else_on_PET-MAD": {"N* + O*": 1}, "adsorption_energy_eV": {"reaction": "NO(g) → NO*", "unpaired_electrons_in_the_gas": 1, "rev-vdW-DF2": -3.98, "r²SCAN+rVV10": -4.09, "optB88-vdW": -4.13, "RPBE": -3.18, "range": "0.95 eV, 25% of their mean size (0.15 eV without RPBE)", "signs": "agree"}, "formation_energy_eV": {"reaction": "NH3(g) + H2O(g) → NO* + 2.5 H2(g)", "rev-vdW-DF2": 0.24, "r²SCAN+rVV10": 0.37, "optB88-vdW": -0.03, "RPBE": 0.92, "range": "0.95 eV, 244% of their mean size (0.40 eV without RPBE)", "signs": "too near zero to tell"}, "desorption": {"about": "Whole, by detailed balance with an ideal gas, assuming that every collision sticks with no barrier, on 15 sites a nm². It may react sooner. The adsorbate's atoms vibrate harmonically on a rigid slab, with imaginary modes and those under 50 cm⁻¹ raised to that, which understates the entropy of what is loosely bound.", "°C": [200, 300, 400], "rev-vdW-DF2_zero_point_change_on_adsorbing_eV": 0.04, "free_energy_of_adsorption_at_10_Pa_eV": {"rev-vdW-DF2": [-2.73, -2.47, -2.21], "r²SCAN+rVV10": [-2.84, -2.58, -2.32], "optB88-vdW": [-2.88, -2.62, -2.36], "RPBE": [-1.93, -1.67, -1.41]}, "log10_rate_constant_per_s": {"rev-vdW-DF2": [-24.9, -17.6, -12.4], "r²SCAN+rVV10": [-26.0, -18.5, -13.3], "optB88-vdW": [-26.5, -18.9, -13.6], "RPBE": [-16.4, -10.5, -6.5], "range": [10.1, 8.4, 7.1], "range_without_RPBE": [1.6, 1.3, 1.2]}}, "in_rev-vdW-DF2": {"bonded": "N to 2 Al; O to 2 Al", "bonds_to_the_slab_Å": {"N1–Al(s)": [1.9, 1.9], "O2–Al(s)": [1.91, 1.91]}, "own_bonds_Å": {"N1–O2": 1.58}, "bader_charge_e": -2.46, "bader_charges_e": {"N1": -1.3, "O2": -1.16}, "work_function_eV": {"clean": 4.22, "with_it": 4.43}, "largest_move_of_a_slab_atom_Å": 0.31, "wavenumbers_cm-1": "236 359 377 393 540 563", "poses_and_their_eV_above_it_on_the_structures_mesh": [["N to 2 Al; O to 2 Al", 0.0], ["N to 2 Al and 1 Ni; O to 2 Al", 0.05]], "structure_Å": "N1 0.00 0.00 1.16; O2 1.32 -0.88 1.22; Al(s) -1.32 -0.76 0.03; Al(s) 0.20 1.51 0.03; Al(s) 1.07 -2.34 0.01; Al(s) 2.57 -0.09 0.01"}, "run_times": ["a search for a fragment's poses with the learned potential PET-MAD (86 atoms): 105 s on 16 vCPUs (Intel Xeon).", "relaxations with a learned potential, and not DFT (86 atoms): 4 s on one shared H100.", "rev-vdW-DF2 relaxation of a slab, 3 runs (84 to 86 atoms): 53 to 126 s each on 16 vCPUs (AMD EPYC, Intel Xeon).", "rev-vdW-DF2 single point on a slab, with a search for lower electronic states, 4 runs (84 to 86 atoms): 33 to 477 s each on 16 vCPUs (AMD EPYC, Intel Xeon).", "r²SCAN+rVV10 single point on a slab, with a search for lower electronic states, 2 runs (84 to 86 atoms): 131 to 156 s each on 16 vCPUs (AMD EPYC, Intel Xeon).", "optB88-vdW single point on a slab, with a search for lower electronic states, 2 runs (84 to 86 atoms): 44 to 45 s each on 16 vCPUs (AMD EPYC, Intel Xeon).", "RPBE single point on a slab, with a search for lower electronic states, 2 runs (84 to 86 atoms): 23 to 25 s each on 16 vCPUs (AMD EPYC).", "rev-vdW-DF2 force constants of an adsorbate by finite differences in the DFT code (86 atoms): 250 s on 16 vCPUs (Intel Xeon)."]}